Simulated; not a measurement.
{"material": "Cl in Ti", "family": "solutes and basal stacking faults in ruthenium and titanium", "design": {"metal": "Ti", "solute": "Cl"}, "method": "The DFT code. r²SCAN with PAW at 420 eV and Gaussian smearing of 0.2 eV, extrapolated to none. Periodic stacks of six basal layers of four atoms, with and without the intrinsic fault I₂, have their atoms relaxed in a fixed cell, on a mesh of 17×17×6 k-points in Ru and 15×15×6 in Ti. A solute's volume comes from the stress in a crystal of 96 atoms, which the learned potential PET-OMat (for Ru) or PET-MAD (for Ti) relaxes first. V, Cr, Mn, Fe and Co are given a starting spin. If that potential finds that a rattle lowers any stack with the solute, all four start from its rattled minima, on a coarser mesh.", "check_against_measurements": {"summary": "No measured slope was found for any hcp metal, so the checks are on others. Five solutes' slopes in Cu and Ag were off by 60% of their size, and the ratio between two pure fcc metals' faults by about 30%. A sixth slope, of Mg in Al (Kritzinger 1967), whose measured change is within its own error, was missed by 36 mJ/m² for each at.%. The one hcp metal with a measured fault, Co, came out with the wrong sign (−75 mJ/m², against 27, Korner 1983), and so isn't offered.", "properties": {"slope of the stacking-fault energy": {"bar": "unchecked", "least_change_taken_as_resolved": "20 mJ/m² per at.%"}}}, "no_result": "In the learned potential PET-MAD, two layers of a stack slide 0.6 Å over each other, so it no longer has the stacking that was meant.", "run_times": ["r²SCAN lattice constants in the DFT code (2 atoms): 86 s on 16 vCPUs (Intel Xeon).", "r²SCAN equation of state in the DFT code (2 atoms): 23 s on 16 vCPUs (Intel Xeon).", "vibrations with the learned potential PET-MAD (96 atoms): 45 s on 16 vCPUs (AMD EPYC).", "search for sites, and vibrations, with the learned potential PET-MAD (96 atoms): 163 s on 16 vCPUs (AMD EPYC).", "r²SCAN relaxation, 3 runs (24 to 97 atoms): 23 to 224 s each on 16 vCPUs (AMD EPYC).", "r²SCAN relaxation (24 atoms): 325 s on 60 vCPUs (AMD EPYC).", "search for states of lower symmetry with the learned potential PET-MAD (24 atoms): 48 s on 16 vCPUs (Intel Xeon)."]}